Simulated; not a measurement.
{"formula": "PbO", "space_group": "Pbcm", "property": "point defect", "of": {"defect": "C on O's site"}, "method": {"name": "DD-RSH-CAM supercell at one k-point, with the atoms held where r²SCAN+rVV10 left them after a search in PBEsol, and corrected for its size", "program": "VASP 6.6.1, with our DFT code for the band gap and the permittivities, and pydefect 0.10.1 for the correction", "known_error": "Four deep acceptors' levels were 0.4 to 1.2 eV deeper than measured."}, "notes": ["Charges from +4 to −2 were calculated, in a supercell of 64 atoms whose images lie 11.1 Å apart. There, at one mean-value k-point, away from Γ, VASP relaxed 25 defect structures with PBEsol, and then, with r²SCAN+rVV10, the best at each charge that the defect held. A relaxation stops, often at its first step in the second functional, once it is predicted to gain under 4 meV more in the first or 8 meV in the second, and that gain is counted. One that runs out of steps may have up to 50 meV left. The size correction (after Kumagai and Oba) uses a static permittivity of 9 to over 200 by axis.", "VASP then ran DD-RSH-CAM on seven of the defect's structures and on the perfect cell, with the atoms held. Those are the states that were stable in r²SCAN or might become so, and the hybrid hasn't tested any other charge. The valence-band top is the perfect cell's highest level, moved by r²SCAN's step from its k-point to the true top, and the gap of 3.4 eV is DD-RSH-CAM's by our DFT code. These values leave out spin–orbit coupling, which narrows the ground state's gap by 0.12 eV. DD-RSH-CAM's share of exact exchange falls from 100% at short range to 16% at long range, which is the inverse of the crystal's electronic permittivity, and is half way between at 0.4 Å.", "In our tests on nine oxides of Zn, Cd or main-group metals, DD-RSH-CAM's gap was always wider than the measured one, by 0.7 eV on average. So this gap may be too wide, and levels may lie nearer one edge or both than is given.", "The remaining notes are on the crystal's structure and ground state.", "The crystal's relaxation began in space group Pca2_1 with 8 atoms in the primitive cell, and ended within 0.03 Å of the higher symmetry of space group Pbcm.", "The gap in r²SCAN+rVV10 is typically 20 to 30% too narrow, by our tests.", "With spin–orbit coupling a gap in r²SCAN+rVV10 is usually too narrow, so it needn't be nearer the real one than the gap without."], "caution": "Some of these results are doubtful; see the notes after them.", "values": {"host_band_gap_eV": 3.38, "stable_charges": null, "transition_levels": [{"charges": "+4/+3", "above_valence_band_eV": 0.87, "below_conduction_band_eV": 2.51}, {"charges": "+3/-2", "above_valence_band_eV": null, "below_conduction_band_eV": null}]}, "structure": {"cell": {"a": 5.93, "b": 5.508, "c": 4.706}, "sites": [["Pb", "4d", 0.2298, 0.0109, 0.25], ["O", "4d", 0.1329, 0.407, 0.25]], "relaxed_in": "r²SCAN+rVV10", "starting_structure": "a calculated one from the Materials Project"}, "ground_state": {"method": "r²SCAN+rVV10", "program": "our DFT code", "energy_above_hull_meV_per_atom": 0, "magnetic_order": "none"}, "notes_on_the_results": {"notes": ["The study in r²SCAN has these doubts. The closed shell at a charge of 0 came out unstable beside a stable open one, from whose structure it wasn't started. So a lower form or spin of it may have been missed, and its energy and levels aren't settled. The hybrid ran only on its structures, so a level beside a charge of 0 isn't settled here either.", "As the Fermi level rises through the gap, the defect's charge seems to go from +4 to +3, then −2. (+4/+3) lies 0.87 eV above the valence-band top and 2.51 eV below the conduction-band bottom. (+3/−2) isn't settled, and came out 2.56 eV above the valence-band top and 0.82 eV below the conduction-band bottom. It takes more than one electron at once (negative U), and there the charge +2 lies 0.39 eV higher, +1 lies 0.22 eV higher, 0 lies 0.35 eV higher and −1 lies 0.10 eV higher.", "Counting from the valence-band top, the study from r²SCAN+rVV10's energies, in HSE06's gap of 3.0 eV, has (+4/+3) at 0.58 eV; (+3/−1) at 1.99 eV; (−1/−2) at 2.02 eV. That puts (+4/+3) 2.38 eV, (+3/−1) 0.96 eV and (−1/−2) 0.93 eV below HSE06's conduction-band bottom. Not all of that study's levels are settled.", "At a charge of −2, it has 4 Pb at 2.29 to 2.34 Å, where O had 4 Pb at 2.23 to 2.46 Å. At a charge of +3, with one unpaired electron and 73% of the atoms' spin on two Pb, two O and one C, it has 2 O at 1.31 Å and 1 Pb at 2.35 Å, where O had 4 Pb at 2.23 to 2.46 Å (of which 3 Pb are now 2.60 to 4.53 Å away), and lies 1.9 Å off the site, and one Pb atom has moved 0.9 Å away from the defect's site. At a charge of +4, it has 1 O at 1.15 Å, where O had 4 Pb at 2.23 to 2.46 Å (of which 4 Pb are now 2.75 to 3.80 Å away), and lies 1.4 Å off the site, and 2 Pb atoms have moved 0.8 to 0.9 Å away from the defect's site.", "At a charge of +4, DD-RSH-CAM leaves a force of 1.6 eV/Å, net of any in the perfect cell, on an atom, so that state might gain up to some tenths of an eV by relaxing.", "No charge more positive than +4 was calculated, though it may reach one, so a level may be missing. Only the nearest neighbours are listed, so longer bonds may be left out."]}, "run_times": {"this_property": ["Our DFT code, r²SCAN DFPT permittivity and Born charges with their ground state (8 atoms, 96 k-points, further k-points of its own for the field's response): 15 s on 16 vCPUs (AMD EPYC).", "Our DFT code, RPA@r²SCAN dielectric matrix at one q-point with its ground state (8 atoms, 4 k-points, 641 empty bands, 150 eV screening cutoff): 17 s on 16 vCPUs (AMD EPYC).", "Our DFT code, DD-RSH-CAM single point (8 atoms, 64 k-points): 37 s on 16 vCPUs (AMD EPYC).", "Our DFT code, DD-RSH-CAM's screened stand-in single point with band energies (8 atoms, 64 k-points, bands at 5 k-points): 62 s on 16 vCPUs (AMD EPYC).", "Our DFT code, r²SCAN single point, 2 runs (8 atoms): 5 s (72 k-points) and 8 s (240 k-points) on 4 vCPUs (AMD EPYC 9R45).", "Our DFT code, r²SCAN single point with band energies, 4 runs (8 atoms): from 6 s (72 k-points, bands at 15 k-points) to 11 s (72 k-points, bands at 91 k-points) on 4 vCPUs, summing to 37 s.", "Our DFT code, r²SCAN single point with band energies (8 atoms, 72 k-points, bands at 49 k-points): 4 s on 16 vCPUs (AMD EPYC).", "Our DFT code, HSE06 single point with band energies (8 atoms, 64 k-points, bands at 5 k-points): 53 s on 16 vCPUs (AMD EPYC).", "Our DFT code, r²SCAN DFPT Γ-point phonons, permittivity and Born charges with their ground state (8 atoms, 96 k-points, further k-points of its own for the field's response): 1.8 min on 4 vCPUs (Intel Xeon Platinum 8375C).", "Our DFT code, r²SCAN DFPT Γ-point phonons with their ground state (8 atoms, 384 k-points): 72 s on 4 vCPUs (AMD EPYC 9R45).", "pydefect, finite-size charge corrections, 32 runs: 2 to 4 s each on 4 vCPUs, summing to 85 s.", "Its runs, timed or not, include those on the perfect crystal, and the semilocal search for the defect's structures."]}}